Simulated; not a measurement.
{"formula": "Fe5Ge3", "space_group": "Cmcm", "property": "relaxed structure and formation energy", "method": {"name": "r²SCAN", "program": "dft", "known_error": "On magnetic metals in our tests, it missed measured formation enthalpies by 0.08 eV per atom and volumes by 2% on average. Its competing phases and elements may have used any of our builds. Put on one zero, their energies agreed within 0.13 meV per atom in nine of ten, but about one magnetic run in fifty ended in another state."}, "notes": ["A learned potential took the relaxation's first steps, and DFT finished it. No distortion of lower symmetry was looked for, except any that an order of spins or orbitals brings, so the crystal may be unstable against one.", "The hull is built from a list of measured and predicted phases of these elements, in the same method. Most of those were relaxed by a learned potential and then loosely by DFT, which in a few left the potential's cell as it was.", "In our tests the cohesive energies of 22 transition metals missed by 0.4 eV per atom on average, and a compound carries its elements' errors in proportion.", "The states at the Fermi level are averaged over about 0.1 eV.", "A label such as Fe1 counts that element's sites, in the structure's order.", "The formation energy is relative to ferromagnetic bcc Fe and diamond Ge.", "r²SCAN puts the magnetic metals Cr, Fe and Co too low in energy beside many of their compounds, so one that has been made can seem unstable, most of all where that element is among its competing phases. In our tests, the formation energies of CoSb, Co₂P, Zr₂Co, HfCo₂, FeGe, FeSi and Cr₃Si lay about 0.1 to 0.2 eV per atom above measured ones, but those of Pt's alloys with Cr or Fe (CrPt₃, FePt, FePt₃ and Fe₃Pt) lay about as far below.", "r²SCAN can give a metal moments that are too large, or that the real one lacks, and can choose the wrong order."], "caution": "Some of these results are doubtful; see the notes after them.", "values": {"formation_energy_eV_per_atom": 0.057, "energy_above_hull_meV_per_atom": 120, "cohesive_energy_eV_per_atom": 4.31, "band_gap_eV": 0.0, "states_at_fermi_level_per_eV_per_atom": 0.53, "unenhanced_sommerfeld_coefficient_mJ_per_K2_per_mol_of_atoms": 1.25, "density_g_per_cm3": 8.07, "volume_Å3_per_atom": 12.79, "magnetic_order": "antiferromagnetic", "kind_of_order_is_decided_in_this_method": false, "net_moment_μB_per_formula_unit": 0.0, "dimensions_of_bonding": 3, "is_polar": false, "nearest_neighbours_Å": {"Fe–Ge": 2.38, "Fe–Fe": 2.4}, "neighbours": {"Fe1": "5 Ge (2 at 2.38, 1 at 2.55 and 2 at 2.67 Å) and 6 Fe (2 at 2.72 and 4 at 2.85 Å)", "Fe2": "2 Fe at 2.40 Å and 6 Ge (2 at 2.44, 2 at 2.46 and 2 at 2.47 Å)", "Fe3": "6 Fe (1 at 2.40 and 5 at 2.72 to 2.85 Å) and 5 Ge at 2.45 to 2.78 Å", "Ge1": "9 Fe at 2.45 to 2.67 Å and 2 Ge at 2.77 Å", "Ge2": "9 Fe at 2.38 to 2.78 Å and 2 Ge at 2.79 Å"}, "lowest_mixture_of_other_formulas": [{"formula": "Fe3Ge", "space_group": "Pm-3m", "share_of_atoms": 0.833, "formation_energy_eV_per_atom": -0.075, "structure_is_from": "the Materials Project"}, {"formula": "Ge", "share_of_atoms": 0.167}], "energy_above_that_mixture_meV_per_atom": 120}, "measured": ["Measured on Fe5Ge3 (B8_2, P63/mmc): saturation moment per atom 1 μB (0 K)."], "structure": {"cell": {"a": 11.969, "b": 7.127, "c": 4.799}, "sites": [["Fe", "4c", 0, 0.2392, 0.25], ["Fe", "8e", 0.3293, 0, 0], ["Fe", "8g", 0.1004, 0.8966, 0.25], ["Ge", "4c", 0, 0.5973, 0.25], ["Ge", "8g", 0.1979, 0.2016, 0.25]], "relaxed_in": "r²SCAN", "before_relaxation": {"source": "a guess, made by putting other elements into another crystal's structure, and relaxing or resizing it with learned potentials", "space_group": "P6_3/mcm", "cell": {"a": 7.025, "c": 4.786}, "sites": [["Fe", "4d", "1/3", "2/3", 0], ["Fe", "6g", 0.2151, 0, 0.25], ["Ge", "6g", 0.6002, 0, 0.25]]}}, "notes_on_the_results": {"notes": ["The crystal's relaxation began in space group P6_3/mcm with 16 atoms in the primitive cell, and didn't keep that symmetry.", "Another structure of this formula, one built by analogy with a form of Ni₅Ge₃, in space group C2/c, lies 60 meV per atom below the crystal. That structure has a formation energy of −0.003 eV per atom and 13.1 Å³ per atom, and is listed with 16 atoms in its primitive cell. On its own mesh of k-points, that structure's gap is zero in r²SCAN.", "The magnetic order is undecided, since the lowest states are too close to rank with confidence.", "Against the structure on which the magnetic orders were first compared, the lowest one's relaxation strains the crystal by up to 2.0% and shifts atoms by up to 0.22 Å."]}, "run_times": {"relaxation_and_ground_state": ["The learned potential PET-OMat, first guess at the structure, which DFT may not use (16 atoms): 11 s on 4 vCPUs (Intel Xeon).", "r²SCAN single point, 6 runs (16 atoms): from 15 s (80 k-points, spin-polarised) to 39 s (288 k-points, spin-polarised, light settings) on 4 vCPUs, summing to 2.7 min.", "r²SCAN single point, 21 runs (spin-polarised): from 10 s (16 atoms, 288 k-points, light settings) to 95 s (32 atoms, 210 k-points) on 16 vCPUs, summing to 11 min.", "r²SCAN relaxation, 6 runs (spin-polarised): from 19 s (16 atoms, 288 k-points, 6 steps) to 3.5 min (32 atoms, 96 k-points, 9 steps) on 16 vCPUs (AMD EPYC), summing to 6.7 min.", "r²SCAN single point (16 atoms, 216 k-points, spin-polarised, light settings): 69 s on 4 vCPUs (Intel Xeon).", "r²SCAN relaxation (16 atoms, 216 k-points, spin-polarised, 15 steps): 8.4 min on 16 vCPUs (AMD EPYC).", "r²SCAN single point with band energies (32 atoms, 210 k-points, bands at 127 k-points, spin-polarised): 83 s on 16 vCPUs (AMD EPYC).", "Together these used 7.6 vCPU-hours."]}}